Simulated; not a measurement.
{"series": "Capture at the levels of v_Si–O_i in β-Si₃N₄", "what_changes": "the charge", "about": "These values are gathered from the members' own records, and the series may have further members that aren't given here. A pair of members is compared in the methods that have both. The methods disagree on it if two put it in opposite orders, each by more than any stated margin, and it's otherwise too close to tell if one is within that margin. Signs are counted likewise. A percentage is null where the mean size is within the margin. Agreement between methods doesn't show that they're right.", "quantities": [{"quantity": "the level above the valence band, in eV", "methods_and_checks": ["DFT, in supercells of 120 to 224 sites, with the screened hybrid HSE06, r²SCAN with 1/ε∞ of exact exchange (DD-r²SCAN), the middle-range hybrid HISS and plain r²SCAN. Each has its own band edges and its own curves, along the line between the two charges' minima. A small v is a vacancy. HSE06's levels passed their lab check, missing 55 measured ones, mostly in Si, Ge and GaN, by 0.13 eV on average (10% of the gap), while HISS's and r²SCAN's failed it. HSE06's differences within a host missed by 0.14 eV, nearly their own mean size, its only three in oxides were about 0.4 eV too shallow, and no gate oxide or silicon nitride was checked."], "members": [{"member": "(+3/+2)", "note": "Its own record has further notes. It's outside the gap in r²SCAN. The search for starts, in HSE06 or r²SCAN, met a state well under its own lowest v_Si–O_i(+2), at this charge or another, in which the host had rearranged further or another defect had formed. That state wasn't taken as a start.", "HSE06": 0.2, "DD-r²SCAN": 0.72, "HISS": 0.63, "r²SCAN": -0.41}, {"member": "(+1/0)", "note": "+1 is never the stable charge. Its own record has further notes. It's outside the gap in r²SCAN. The search for starts, in HSE06 or r²SCAN, met a state well under its own lowest v_Si–O_i(+1), at this charge or another, in which the host had rearranged further or another defect had formed. That state wasn't taken as a start. The search for starts, in HSE06 or r²SCAN, met a state well under its own lowest v_Si–O_i(0), at this charge or another, in which the host had rearranged further or another defect had formed. That state wasn't taken as a start.", "HSE06": 0.28, "DD-r²SCAN": 0.84, "HISS": 0.69, "r²SCAN": -0.15}], "agreement": {"margin": 0.03, "all methods": {"on_each_member's_sign": {"agree": 0}, "on_each_pair's_order": {"disagree": 0}}, "DD-r²SCAN against HSE06": {"on_each_member's_sign": {"disagree": 0}, "on_each_pair's_order": {"disagree": 0}, "mean_difference": 0.54, "mean_absolute_difference_as_percent_of_the_mean_size": 225.0, "mean_absolute_difference_in_changes_between_members_as_percent_of_their_mean_size": 50.0}, "HISS against HSE06": {"on_each_member's_sign": {"disagree": 0}, "on_each_pair's_order": {"disagree": 0}, "mean_difference": 0.42, "mean_absolute_difference_as_percent_of_the_mean_size": 175.0, "mean_absolute_difference_in_changes_between_members_as_percent_of_their_mean_size": 25.0}, "r²SCAN against HSE06": {"on_each_member's_sign": {"agree": 0}, "on_each_pair's_order": {"disagree": 0}, "mean_absolute_difference_as_percent_of_the_mean_size": 216.7, "mean_absolute_difference_in_changes_between_members_as_percent_of_their_mean_size": 225.0}}}, {"quantity": "the mean of the two charges' relaxation energies, in eV", "methods_and_checks": ["DFT, in supercells of 120 to 224 sites, with the screened hybrid HSE06, r²SCAN with 1/ε∞ of exact exchange (DD-r²SCAN), the middle-range hybrid HISS and plain r²SCAN. Each has its own band edges and its own curves, along the line between the two charges' minima. A small v is a vacancy. These missed their lab check: 20 in HSE06, mostly in GaN, were too large by 0.17 eV on average (53% of their mean), as an offset and not a factor, though changes within a host were good to 28%."], "members": [{"member": "(+3/+2)", "note": "Its own record has further notes. HSE06's and r²SCAN's rest on an extended curve.", "HSE06": 1.29, "DD-r²SCAN": 1.36, "HISS": 1.36, "r²SCAN": 1.22}, {"member": "(+1/0)", "note": "+1 is never the stable charge. Its own record has further notes. HSE06's and r²SCAN's rest on an extended curve. In HSE06 and r²SCAN v_Si–O_i(0) changes its electronic state on the way to the conduction band, probably as its remaining hole hops to the carrier's atom.", "HSE06": 0.78, "DD-r²SCAN": 0.9, "HISS": 0.95}]}, {"quantity": "the classical barrier to capturing a hole, in eV, where the level is in the gap and the curves give one under 2.5", "methods_and_checks": ["DFT, in supercells of 120 to 224 sites, with the screened hybrid HSE06, r²SCAN with 1/ε∞ of exact exchange (DD-r²SCAN), the middle-range hybrid HISS and plain r²SCAN. Each has its own band edges and its own curves, along the line between the two charges' minima. A small v is a vacancy. These missed their lab check: half of 16 in HSE06 were 0.12 to 2.3 eV where the measured activation energy is under 0.09, so a high one doesn't show that the real capture is slow."], "members": [{"member": "(+3/+2)", "note": "Its own record has further notes.", "DD-r²SCAN": 0.08}, {"member": "(+1/0)", "note": "+1 is never the stable charge. Its own record has further notes.", "HSE06": 0.07, "DD-r²SCAN": 0.0, "HISS": 0.02}]}]}